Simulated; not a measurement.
{"formula": "Sr3LaAl8", "space_group": "P3m1", "property": "orbital make-up of the electronic states", "method": {"name": "r²SCAN, with Löwdin's projections of the states", "program": "our DFT code", "known_error": "In our tests on 61 crystals, our DFT code and VASP agreed within 0.05 eV on a centre and 1 point on a share nine times in ten, but another choice of orbitals often changes a share by 10 to 60% of itself, and typically moves a centre by 0.1 eV, or by 0.3 for an early metal's d and 0.7 for a metal's p."}, "notes": ["Our DFT code projects the states on free atoms' orbitals, made orthogonal by Löwdin's method, and our own script averages over energy, so counts and shares are approximate.", "A shell's centre is the mean energy of the middle 80% of its filled states, over all its element's atoms, and its marks are the means around their 10% and 90% points. Its count includes its share of the bonds, so a formally empty shell has one too.", "Energies are from the Fermi level, and states are counted down to −12 eV, or −17 for La 5d and Al 3p. A shell may have gaps between its marks, so its centre is a mean and needn't be a level. Weight in a distant band can pull a mark far out, and the centre too.", "Densities of states are of both spins, and are converged to about 5%, except beside narrow peaks and in dips. Those at the Fermi level are averaged over about 0.1 eV, so beside a steep edge they take in its tail.", "The rest of the states lies in shells that aren't named, such as most elements' outer s, or in no orbital, as between the atoms. Most metals' empty p shells aren't projected on, so their neighbours' counts and shares take in part of that weight.", "The empty d shell of Sr is projected on for the shares, and not for the counts.", "The d shells of Sr and La are wide enough to take in part of the neighbours' states, so their weight in the filled states and at the Fermi level can be too high.", "The f shell of La is empty in the free atom, so its count is mixed in from other states, and its weight in the filled states and at the Fermi level depends much on the projection."], "caution": "The crystal's structure or ground state is in some doubt; see the notes after the results.", "values": {"filled_shells": {"La 5d": {"electrons_per_atom": 2.5, "centre_eV": -1.92, "lower_mark_eV": -5.3, "upper_mark_eV": -0.3}, "La 4f": {"electrons_per_atom": 0.2, "centre_eV": -1.23, "lower_mark_eV": -3.7, "upper_mark_eV": -0.2}, "Al 3p": {"electrons_per_atom": 2.4, "centre_eV": -2.56, "lower_mark_eV": -6.3, "upper_mark_eV": -0.5}}, "states_at_the_fermi_level_per_eV_per_atom": 0.5, "mean_states_per_eV_per_atom_in_ranges_from_the_fermi_level": {"−1.5 to 0 eV": 0.54, "−0.3 to 0 eV": 0.49, "0 to 0.3 eV": 0.58, "0 to 1.5 eV": 0.44}, "shares_at_the_fermi_level_percent": {"Al 3p": 46, "Sr 4d": 24, "La 5d": 14, "La 4f": 2, "the rest": 14}, "states_at_the_fermi_level_per_eV_per_atom_of_its_element": {"La 5d": 0.82, "La 4f": 0.093, "Sr 4d": 0.48, "Al 3p": 0.34}}, "structure": {"cell": {"a": 5.825, "c": 9.527}, "sites": [["La", "1a", 0, 0, 0], ["Sr", "1a", 0, 0, 0.3633], ["Sr", "1b", "1/3", "2/3", 0.4965], ["Sr", "1b", "1/3", "2/3", 0.8619], ["Al", "1c", "2/3", "1/3", 0.4356], ["Al", "1c", "2/3", "1/3", 0.9308], ["Al", "3d", 0.4986, 0.5014, 0.1764], ["Al", "3d", 0.8361, 0.1639, 0.6833]], "relaxed_in": "r²SCAN", "starting_structure": "a guess, made by putting other elements into a known structure and scaling its cell"}, "ground_state": {"method": "r²SCAN", "program": "our DFT code", "energy_above_hull_meV_per_atom": 40, "magnetic_order": "none"}, "notes_on_the_results": {"notes": ["Within 1.5 eV of the Fermi level the density of states, per eV and atom and averaged over about 0.1 eV, is highest (0.65) at −1.30 eV. It stays above half of that from −2.73 to +0.88 eV, which reaches beyond those 1.5 eV. Within 1.5 eV of the Fermi level it is lowest (0.26) at +0.95 eV.", "The remaining notes are on the crystal's structure and ground state.", "Another structure of this formula, one from Alexandria in space group R3m, lies 26 meV per atom below the crystal."]}, "run_times": {"this_property": ["Our DFT code, r²SCAN single point with density of states, 2 runs (12 atoms, 196 k-points, 1,183-point k-mesh for the density of states): 19 to 47 s each on 16 vCPUs.", "Of these, the runs added for the analysis of the shells (methods run: r²SCAN) used 13 vCPU-minutes.", "Of these, the runs added for the analysis of the Fermi level (methods run: r²SCAN) used 5.1 vCPU-minutes.", "A calculation may also rest on runs that weren't added for it."]}}